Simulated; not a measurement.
{"formula": "Ni3CuN", "space_group": "Pm-3m", "property": "magnetic ordering temperature, exchange couplings and magnons", "method": {"name": "r²SCAN linear response, with a classical Monte Carlo", "program": "The DFT code and UppASD 6.0.2"}, "notes": ["The spins are turned slightly, with all the electrons free to relax, and the energy is mapped on E = −Σ J e·e over pairs of unit vectors, so a positive J favours parallel spins.", "The Curie–Weiss temperature is much rougher than an ordering temperature, and can have the wrong sign where couplings compete.", "A coupling's neighbours are the number of such pairs that an atom of its first site has, on average."], "caution": "Some of these results are doubtful; see the notes after them.", "structure": {"cell": {"a": 3.702}, "sites": [["Ni", "3c", 0, 0.5, 0.5], ["Cu", "1a", 0, 0, 0], ["N", "1b", 0.5, 0.5, 0.5]], "relaxed_in": "r²SCAN", "starting_structure": "a calculated one from the Materials Project"}, "values": {"curie_temperature_K": 141, "mean_field_temperature_K": 153, "curie_weiss_temperature_K": 153, "model_keeps_the_order": true, "magnon_bandwidth_meV": 293, "spin_wave_stiffness_meV_Å2": 889, "exchange_stiffness_pJ_per_m": 7.5, "mean_spins_with_what_they_induce_μB": {"Ni": 0.36}, "chief_couplings": [{"pair": "Ni–Ni", "distance_Å": 2.62, "neighbours": 8, "J_meV": 1.64}, {"pair": "Ni–Ni", "distance_Å": 3.7, "neighbours": 2, "J_meV": 2.21}, {"pair": "Ni–Ni", "distance_Å": 3.7, "neighbours": 4, "J_meV": -0.12}, {"pair": "Ni–Ni", "distance_Å": 4.53, "neighbours": 16, "J_meV": 0.4}, {"pair": "Ni–Ni", "distance_Å": 5.23, "neighbours": 8, "J_meV": 1.33}, {"pair": "Ni–Ni", "distance_Å": 5.23, "neighbours": 4, "J_meV": 0.27}, {"pair": "Ni–Ni", "distance_Å": 5.85, "neighbours": 16, "J_meV": 0.32}, {"pair": "Ni–Ni", "distance_Å": 6.41, "neighbours": 8, "J_meV": -0.23}, {"pair": "Ni–Ni", "distance_Å": 6.93, "neighbours": 32, "J_meV": -0.08}]}, "ground_state": {"method": "r²SCAN", "program": "dft", "energy_above_hull_meV_per_atom": 0, "magnetic_order": "ferromagnetic"}, "notes_on_the_results": {"notes": ["In this calculation it is a metal.", "All of one atom's couplings add up to: Ni +39.5 meV. The model fades them out between 12 and 24 Å, and each sum is of the faded ones, though the chief couplings are given whole.", "In the model this order is stable against every small turn, so no spiral, canting or other order lies lower.", "Moments this small change their size as they turn, which the model leaves out, so the temperatures may be wrong by a factor of two or more.", "The magnons are from linear spin-wave theory without anisotropy. The higher magnons would be broadened by the electrons' spin flips. The model holds these small moments at a fixed size, so its magnons may be far off.", "The response is on a k-mesh of 2,197 points, with a smearing of 0.1 eV.", "A metal's distant couplings converge slowly. In our test on 142 metals of up to 16 atoms, by the force theorem, a k-mesh 1.5 times as fine, with the couplings faded out by 36 Å, changed the mean-field temperature by a median 1%. It changed those stiffnesses and magnon speeds that we would give as values by a median 3%, and one in ten by over 14%, and it reversed the order's stability against small turns in 9 of the metals.", "The remaining notes are on the crystal's structure and ground state.", "DFT often gives a metal weak moments that the real one lacks, so this one's may not be real."]}, "run_times": {"this_property": ["r²SCAN single point (5 atoms, 250 k-points, spin-polarised, light settings): 5 s on 4 vCPUs (AMD EPYC).", "r²SCAN single point with exchange couplings (5 atoms, 13×13×13 k-mesh, spin-polarised): 11 min on 4 vCPUs (Intel Xeon).", "UppASD, classical Heisenberg Monte Carlo temperature scan with the model's ground state and spin waves (3 spins and 5,178 couplings per cell, supercells of some thousands of spins): 8.8 min on 4 vCPUs (AMD EPYC).", "Together these used 79 vCPU-minutes."]}}